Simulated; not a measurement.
{"formula": "La2MgTiO6", "space_group": "P2_1/c", "property": "the band gap in LAK, TASK, mTASK or HLE17, semilocal stand-ins for a hybrid", "method": {"name": "a meta-GGA made for gaps, starting from the crystal as relaxed in r²SCAN", "program": "VASP 6.6.1", "settings": {"functional": "TASK"}, "run_in": "TASK", "in_general": "Each meta-GGA is self-consistent on the ground state's structure and magnetic order, without spin–orbit coupling. In our tests against measured gaps, mean errors for s–p semiconductors and wide-gap insulators were: TASK +0.1 and −0.5 eV, mTASK +0.4 and +0.5, LAK −0.2 and −2.4, HLE17 −0.3 and −1.7, and r²SCAN −0.6 and −2.5. All were low for oxides with empty d shells, and TASK averaged −0.7 in oxides and fluorides. VASP gives the levels, and our own scripts find the band edges. Any check in GPAW calls Libxc through a wrapper of our own for LAK and HLE17, and makes some of its PAW files afresh."}, "structure": {"cell": {"a": 5.558, "b": 5.588, "c": 9.624, "beta": 125.19}, "sites": [["La", "4e", 0.2562, 0.0323, 0.7495], ["Mg", "2a", 0, 0, 0], ["Ti", "2d", 0.5, 0, 0.5], ["O", "4e", 0.1795, 0.0172, 0.257], ["O", "4e", 0.2632, 0.7084, 0.0403], ["O", "4e", 0.3342, 0.221, 0.042]], "relaxed_in": "r²SCAN", "starting_structure": "a measured one from the Crystallography Open Database"}, "values": {"band_gap_in_TASK_in_eV": 4.12, "excess_of_the_least_direct_gap_over_the_band_gap_in_TASK_in_eV": 0}, "notes_on_the_results": {"notes": ["Band gap in TASK, by VASP, on the structure that r²SCAN gave: 4.12 eV, direct, at Γ.", "Band gap in r²SCAN itself, by our DFT code in the ground state: 3.68 eV, direct, at Γ."]}, "run_times": {"this_calculation": ["VASP, TASK ground state and band-edge search (20 atoms, 36 k-points): 13 min on 16 vCPUs (AMD EPYC)."]}}